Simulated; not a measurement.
{"material": "amorphous SiO₂/largely crystalline HfO₂ with an oxide layer of 75% Eu and 25% Ga", "family": "dipole layers between amorphous silica and largely crystalline hafnia", "design": {"dopant": "Ga", "codopant": "Eu", "share": 75}, "added_cations_1e14_per_cm2": {"Eu": 5.44, "Ga": 1.81}, "method": "Learned potentials made this structure. NEP89 quenched the two films, and PET-MAD relaxed them, and then, with every mass set to 25 u, melted the middle of the stack at 5000 K, held it at 3200 K for 4.5 ps, cooled it to 1400 K in 9 ps and then to 100 K, and relaxed it. r²SCAN in VASP at 420 eV (PAW, Γ point, dipole correction) then relaxed it for up to 12 steps, towards 0.12 eV/Å. Atoms tagged 0 stayed where the potentials put them, and those tagged 2 moved as one body. A threshold shift is the vacuum step of a blank, which is the same stack with a layer of HfO₂, less this stack's. The learned potential is poor for open 4f shells, so it melted Y in place of Eu, and only the DFT relaxation tells the two apart. There Eu is trivalent, with its 4f electrons held in the core, so their levels are left out of the gap. Our DFT code has no PAW file of Eu, Gd or Yb with 4f in the core, so VASP calculated these cells. The undoped ones are our DFT code's.", "check_against_measurements": "This method missed its check: for six elements, differences between mean shifts were 0.32 V off, where 0.25 was allowed and predicting no change gives 0.44. That supports a large change's direction, and not its size. The other quantities are unchecked. No measured shift was compared for Eu. No measured shift was compared for Ga.", "limits": "There is no silicon channel, gate metal or fixed charge, and the layer was put at the interface by hand. The potentials have no explicit long-range electrostatics. PET-MAD's energies favour large dipoles more than r²SCAN's do, so it probably exaggerates differences between layers. The slab's free faces can set its gap. The melt's height is fixed by an assumed volume for each oxide, which the added thickness mostly repeats.", "note": "This is one small glass. Its step scatters from glass to glass by 0.6 to 1.2 V, depending on the layer, so only the mean of many is a prediction. A state's shares are of its weight inside VASP's PAW spheres, and another division would give other shares.", "zero_of_the_shifts": "The blank only adds HfO₂ to HfO₂, which should shift nothing, yet its vacuum step lies 0.26 ± 0.05 V from that of the stack with no layer, for an unknown cause. So the zero of these shifts is unsure by about that much, and those from the blank were mostly more negative than the measured ones.", "threshold_shift_of_all_cells_V": {"mean": -0.338, "standard_error": 0.074, "cells": 128, "mean_from_the_stack_with_no_layer": -0.073}, "r2SCAN": {"vacuum_step_hafnia_less_silica_eV": -2.454, "slab_gap_eV": 3.606, "highest_filled_state_shares": {"O": 0.9, "Si": 0.01, "Hf": 0.0, "Ga": 0.0, "Eu": 0.1}, "lowest_empty_state_shares": {"O": 0.15, "Si": 0.0, "Hf": 0.85, "Ga": 0.0, "Eu": 0.0}, "threshold_shift_V": 0.451, "largest_force_left_eV_per_angstrom": 0.043, "dopants": {"Eu": {"effective_coordination_number": 5.75, "oxygen_bond_angstrom": 2.331, "share_of_its_oxygens_on_Si": 0.68, "share_of_its_oxygens_on_Hf": 0.32}, "Ga": {"effective_coordination_number": 4.1, "oxygen_bond_angstrom": 1.87, "share_of_its_oxygens_on_Si": 0.5, "share_of_its_oxygens_on_Hf": 0.38}}, "Si_O_Si_bridges": 38, "oxygens_on_one_Si": 20, "O_O_bonds": 0}, "structure_from_the_learned_potentials": {"cell_angstrom": [10.5, 10.5, 30.0], "elements": "O O Si O Si Si Si O O O O Si O O O O O O O Si O Si O Si O Si Si O O Si O Si O O O O O Si O O Si O Si Si O O Si O O O O Si Si O O O Si O Si O O O O O O O O Si O Si Si O Hf O O Hf O Hf O O Hf O Hf O O O O O Hf Hf O O Hf O O O O Hf O O Hf O O O O O O O Hf Hf O O O O Hf O Hf O Hf Hf O O Hf Hf Hf O O Hf O O Hf O Hf O O O O Hf O Hf O O O O Ga O Eu Eu O O O O O O Eu O Eu O O Eu O Ga O Eu", "tags": "01110001101101101001010101101101101111000100010111111011000110001001110122111111122221211221121121211211112212212122222112221121222221112211212111111111111111111111", "positions_angstrom": [[1.367, 3.552, 9.322], [1.353, 5.553, 10.899], [6.817, 4.986, 9.912], [5.238, 7.489, 13.018], [2.68, 0.043, 7.527], [1.785, 3.06, 7.826], [7.221, 2.867, 6.211], [2.733, 7.161, 15.644], [9.097, 9.789, 11.401], [1.906, 1.447, 7.759], [6.537, 9.904, 11.795], [3.794, 7.991, 12.535], [5.672, 4.278, 8.914], [0.036, 7.444, 15.51], [7.856, 7.47, 12.769], [3.459, 10.0, 8.873], [4.952, 2.231, 18.677], [0.466, 3.497, 6.9], [2.461, 7.602, 8.852], [4.025, 3.163, 17.652], [6.526, 1.433, 5.809], [1.318, 6.929, 16.366], [8.234, 2.994, 7.563], [7.636, 10.316, 10.728], [9.153, 5.465, 6.833], [6.512, 6.568, 12.546], [8.09, 0.89, 15.882], [6.089, 9.77, 7.043], [7.757, 1.403, 10.551], [6.897, 2.408, 11.484], [8.081, 5.749, 9.151], [0.144, 9.286, 11.209], [0.43, 3.408, 12.017], [5.876, 3.805, 6.424], [3.417, 9.33, 13.339], [0.285, 7.789, 11.815], [6.217, 6.076, 11.005], [1.543, 3.936, 10.897], [10.291, 7.312, 8.146], [7.688, 7.738, 7.621], [4.943, 3.433, 7.734], [1.748, 0.13, 14.728], [8.811, 6.591, 7.954], [9.366, 3.856, 6.681], [3.839, 0.305, 6.379], [3.782, 8.389, 10.979], [5.399, 0.698, 6.776], [3.014, 3.538, 11.414], [9.108, 4.172, 14.225], [6.736, 5.455, 13.714], [2.638, 6.886, 12.749], [1.185, 6.502, 12.188], [0.095, 4.013, 13.516], [5.242, 8.067, 8.833], [7.388, 3.846, 10.891], [4.646, 3.314, 13.626], [3.756, 8.474, 9.405], [8.5, 3.417, 5.291], [6.584, 8.789, 8.211], [5.273, 2.244, 11.31], [0.349, 5.677, 13.327], [1.533, 9.385, 7.23], [3.312, 3.668, 7.524], [7.314, 9.8, 9.26], [9.159, 0.309, 14.783], [0.505, 9.265, 9.623], [5.182, 1.82, 7.966], [2.337, 0.031, 13.183], [7.292, 2.179, 13.027], [4.041, 2.633, 12.323], [1.046, 8.33, 8.409], [1.127, 10.199, 12.136], [8.393, 9.603, 23.174], [4.895, 0.538, 24.702], [5.127, 6.881, 20.439], [1.396, 10.141, 19.119], [1.486, 8.27, 17.446], [5.181, 5.981, 18.503], [8.364, 6.878, 20.706], [4.956, 7.487, 17.227], [9.93, 2.871, 20.509], [10.14, 5.471, 22.893], [1.388, 4.352, 23.179], [3.143, 0.215, 22.89], [3.141, 5.462, 22.884], [10.257, 6.448, 19.079], [10.143, 0.22, 22.882], [6.694, 4.589, 19.13], [1.423, 5.264, 19.165], [6.642, 6.938, 24.275], [1.39, 0.537, 24.703], [1.13, 5.47, 17.073], [4.677, 0.205, 19.563], [1.388, 2.979, 24.653], [10.067, 3.898, 18.798], [8.572, 0.029, 17.256], [4.887, 2.98, 24.657], [8.426, 5.633, 18.769], [3.14, 2.936, 22.697], [7.047, 7.174, 18.556], [6.509, 3.111, 20.527], [8.389, 5.79, 24.709], [6.569, 9.819, 19.078], [2.756, 1.011, 19.84], [1.478, 6.626, 20.819], [5.06, 1.553, 20.998], [10.141, 8.193, 22.696], [6.641, 8.192, 22.692], [6.75, 8.098, 20.519], [10.142, 6.941, 24.281], [4.892, 5.789, 24.698], [8.015, 1.851, 19.941], [10.143, 2.944, 22.695], [8.608, 5.395, 16.804], [3.142, 6.935, 24.272], [3.142, 8.188, 22.688], [10.143, 1.687, 24.277], [6.643, 0.219, 22.885], [6.642, 1.685, 24.28], [3.317, 2.796, 20.598], [8.377, 9.46, 21.029], [8.393, 0.537, 24.703], [1.392, 9.602, 23.174], [3.142, 1.685, 24.281], [10.22, 7.777, 20.623], [4.898, 9.333, 21.073], [8.391, 8.232, 24.648], [3.23, 7.736, 20.605], [4.891, 8.23, 24.646], [8.394, 2.979, 24.65], [4.891, 4.347, 23.178], [6.642, 5.466, 22.887], [8.392, 4.354, 23.18], [10.442, 1.043, 19.821], [1.256, 0.49, 17.285], [8.372, 4.073, 21.074], [1.394, 8.231, 24.647], [4.893, 9.601, 23.174], [4.777, 4.147, 21.021], [8.621, 0.059, 19.337], [1.394, 5.79, 24.704], [1.397, 9.193, 21.004], [6.637, 2.94, 22.699], [1.369, 3.808, 20.875], [3.364, 8.337, 16.94], [0.901, 3.364, 14.733], [10.021, 3.709, 16.376], [7.573, 9.584, 13.587], [10.069, 9.116, 19.045], [3.179, 6.3, 19.003], [3.121, 1.339, 12.737], [7.814, 8.259, 15.421], [8.121, 2.458, 16.172], [3.284, 9.117, 19.109], [6.487, 8.982, 16.875], [4.073, 10.04, 16.768], [10.49, 9.609, 16.034], [2.823, 3.634, 18.737], [6.652, 0.285, 15.458], [8.712, 6.409, 14.606], [4.817, 4.483, 17.197], [2.77, 0.745, 16.173], [3.449, 2.371, 16.405], [6.569, 3.461, 14.515]]}, "structure_after_r2SCAN": {"cell_angstrom": [10.5, 10.5, 30.0], "elements": "O O Si O Si Si Si O O O O Si O O O O O O O Si O Si O Si O Si Si O O Si O Si O O O O O Si O O Si O Si Si O O Si O O O O Si Si O O O Si O Si O O O O O O O O Si O Si Si O Hf O O Hf O Hf O O Hf O Hf O O O O O Hf Hf O O Hf O O O O Hf O O Hf O O O O O O O Hf Hf O O O O Hf O Hf O Hf Hf O O Hf Hf Hf O O Hf O O Hf O Hf O O O O Hf O Hf O O O O Ga O Eu Eu O O O O O O Eu O Eu O O Eu O Ga O Eu", "tags": "01110001101101101001010101101101101111000100010111111011000110001001110122111111122221211221121121211211112212212122222112221121222221112211212111111111111111111111", "positions_angstrom": [[1.367, 3.552, 9.322], [1.306, 5.629, 10.829], [6.797, 5.023, 9.91], [5.107, 7.434, 13.024], [2.68, 0.043, 7.527], [1.785, 3.06, 7.826], [7.221, 2.867, 6.211], [2.892, 7.108, 15.582], [9.074, 9.935, 11.369], [1.906, 1.447, 7.759], [6.494, 10.02, 11.749], [3.708, 8.025, 12.532], [5.672, 4.278, 8.914], [0.198, 7.378, 15.332], [7.722, 7.643, 12.792], [3.459, 10.0, 8.873], [4.957, 2.243, 18.609], [0.466, 3.497, 6.9], [2.461, 7.602, 8.852], [4.039, 3.157, 17.549], [6.526, 1.433, 5.809], [1.445, 6.888, 16.237], [8.234, 2.994, 7.563], [7.596, 10.41, 10.675], [9.153, 5.465, 6.833], [6.448, 6.655, 12.517], [8.102, 1.035, 15.936], [6.089, 9.77, 7.043], [7.689, 1.492, 10.455], [6.836, 2.446, 11.448], [8.081, 5.749, 9.151], [0.093, 9.344, 11.181], [0.382, 3.431, 11.906], [5.876, 3.805, 6.424], [3.421, 9.405, 13.303], [0.117, 7.836, 11.793], [6.208, 6.155, 10.97], [1.524, 4.01, 10.855], [10.291, 7.312, 8.146], [7.688, 7.738, 7.621], [4.943, 3.433, 7.734], [1.725, 0.159, 14.673], [8.811, 6.591, 7.954], [9.366, 3.856, 6.681], [3.839, 0.305, 6.379], [3.759, 8.392, 10.976], [5.399, 0.698, 6.776], [2.989, 3.673, 11.427], [9.091, 4.113, 14.156], [6.751, 5.509, 13.64], [2.469, 7.013, 12.748], [1.069, 6.569, 12.112], [0.06, 4.014, 13.404], [5.242, 8.067, 8.833], [7.337, 3.915, 10.951], [4.611, 3.33, 13.594], [3.756, 8.474, 9.405], [8.5, 3.417, 5.291], [6.584, 8.789, 8.211], [5.214, 2.316, 11.252], [0.219, 5.685, 13.191], [1.533, 9.385, 7.23], [3.312, 3.668, 7.524], [7.314, 9.8, 9.26], [9.242, 0.598, 14.856], [0.505, 9.265, 9.623], [5.182, 1.82, 7.966], [2.315, 0.084, 13.138], [7.226, 2.116, 12.989], [3.989, 2.694, 12.277], [1.046, 8.33, 8.409], [1.104, 10.211, 12.108], [8.425, 9.522, 23.042], [4.927, 0.458, 24.569], [5.17, 6.857, 20.324], [1.43, 10.153, 19.05], [1.541, 8.215, 17.339], [5.234, 5.954, 18.41], [8.412, 6.844, 20.591], [5.028, 7.473, 17.174], [9.968, 2.861, 20.408], [10.172, 5.39, 22.76], [1.42, 4.271, 23.046], [3.175, 0.134, 22.757], [3.173, 5.382, 22.751], [10.294, 6.458, 18.944], [10.175, 0.14, 22.749], [6.739, 4.571, 19.027], [1.453, 5.258, 19.055], [6.675, 6.858, 24.142], [1.423, 0.456, 24.57], [1.214, 5.452, 16.987], [4.713, 0.166, 19.47], [1.42, 2.898, 24.52], [10.116, 3.918, 18.732], [8.55, 0.136, 17.278], [4.92, 2.9, 24.524], [8.48, 5.61, 18.674], [3.172, 2.856, 22.564], [7.103, 7.15, 18.477], [6.547, 3.083, 20.396], [8.422, 5.71, 24.576], [6.609, 9.798, 19.021], [2.807, 0.978, 19.762], [1.501, 6.608, 20.688], [5.109, 1.518, 20.879], [10.173, 8.113, 22.563], [6.674, 8.111, 22.559], [6.794, 8.05, 20.401], [10.174, 6.86, 24.148], [4.924, 5.709, 24.565], [8.071, 1.847, 19.864], [10.175, 2.864, 22.562], [8.658, 5.439, 16.72], [3.175, 6.855, 24.139], [3.174, 8.108, 22.555], [10.176, 1.606, 24.144], [6.676, 0.139, 22.752], [6.675, 1.604, 24.147], [3.362, 2.765, 20.472], [8.43, 9.391, 20.928], [8.425, 0.457, 24.57], [1.424, 9.522, 23.041], [3.174, 1.605, 24.148], [10.248, 7.759, 20.484], [4.918, 9.286, 20.959], [8.424, 8.152, 24.515], [3.263, 7.69, 20.48], [4.923, 8.15, 24.513], [8.426, 2.898, 24.518], [4.924, 4.267, 23.045], [6.675, 5.386, 22.754], [8.424, 4.274, 23.047], [10.478, 1.023, 19.78], [1.277, 0.486, 17.251], [8.406, 4.046, 20.966], [1.426, 8.15, 24.514], [4.925, 9.521, 23.041], [4.82, 4.103, 20.91], [8.668, 0.059, 19.301], [1.426, 5.709, 24.571], [1.418, 9.151, 20.896], [6.669, 2.86, 22.566], [1.41, 3.783, 20.78], [3.426, 8.33, 16.893], [0.965, 3.44, 14.585], [10.093, 3.682, 16.284], [7.654, 9.884, 13.526], [10.103, 9.124, 18.907], [3.234, 6.258, 18.916], [3.062, 1.394, 12.638], [8.191, 8.484, 15.426], [8.034, 2.586, 16.278], [3.304, 9.088, 19.012], [6.572, 9.009, 16.801], [4.13, 10.049, 16.726], [10.378, 9.513, 16.023], [2.833, 3.614, 18.631], [6.692, 0.39, 15.443], [8.772, 6.46, 14.476], [4.848, 4.472, 17.101], [2.774, 0.71, 16.107], [3.479, 2.34, 16.314], [6.531, 3.517, 14.525]]}, "run_times": ["melt and quench of 2 cells with the learned potential PET-MAD, 64 runs (164 atoms): 2,820 to 4,438 s each on 4 vCPUs (AMD EPYC, Intel Xeon).", "r²SCAN relaxation in VASP, 128 runs (164 atoms): 998 to 4,667 s each on 16 vCPUs (AMD EPYC, Intel Xeon).", "HSE06 single point in VASP, 4 runs (164 atoms): 1,735 to 1,908 s each on 16 vCPUs (AMD EPYC, Intel Xeon)."]}